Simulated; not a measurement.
{"formula": "C5H14AsNO4", "space_group": "P2_1", "property": "band gap", "method": {"name": "HSE06, without phonons or spin–orbit coupling, but for the values that name the coupling", "program": "dft", "known_error": "In our tests on crystals of molecules or rare-gas atoms, HSE06's gap was 2 to 4.6 eV narrower than our G₀W₀'s and 3.8 narrower than one measured band gap, though 0.3 above one edge of absorption."}, "structure": {"cell": {"a": 8.544, "b": 6.084, "c": 8.777, "beta": 114.24}, "sites": [["C", "2a", 0.1389, 0, 0.471], ["C", "2a", 0.1586, 0.2001, 0.3768], ["C", "2a", 0.2769, 0.7684, 0.3223], ["C", "2a", 0.2759, 0.8272, 0.491], ["C", "2a", 0.2935, 0.9727, 0.2306], ["H", "2a", 0.0108, 0.9296, 0.4025], ["H", "2a", 0.0358, 0.0484, 0.1448], ["H", "2a", 0.0556, 0.3185, 0.3527], ["H", "2a", 0.157, 0.2593, 0.1363], ["H", "2a", 0.1469, 0.0533, 0.5928], ["H", "2a", 0.1574, 0.684, 0.244], ["H", "2a", 0.2819, 0.2815, 0.4453], ["H", "2a", 0.2546, 0.6809, 0.5521], ["H", "2a", 0.2827, 0.9359, 0.1052], ["H", "2a", 0.3546, 0.8436, 0.8688], ["H", "2a", 0.3823, 0.6569, 0.3364], ["H", "2a", 0.4089, 0.2202, 0.8228], ["H", "2a", 0.4017, 0.8924, 0.5747], ["H", "2a", 0.4153, 0.0574, 0.2986], ["As", "2a", 0.3087, 0.4933, 0.9366], ["O", "2a", 0.14, 0.3951, 0.9613], ["O", "2a", 0.2502, 0.7537, 0.8561], ["O", "2a", 0.3417, 0.3596, 0.7781], ["O", "2a", 0.4913, 0.4965, 0.1097], ["N", "2a", 0.1528, 0.1292, 0.2123]], "relaxed_in": "r²SCAN+rVV10", "starting_structure": "a measured one from the Crystallography Open Database"}, "values": {"band_gap_eV": 6.64, "gap_type": "direct", "valence_top_at": "Γ", "conduction_bottom_at": "Γ", "least_direct_gap_eV": 6.64, "band_gap_with_spin_orbit_eV": 6.64}, "ground_state": {"method": "r²SCAN+rVV10", "program": "dft", "energy_above_hull_meV_per_atom": 100, "band_gap_eV": 5.35, "magnetic_order": "none"}, "notes_on_the_results": {"notes": ["Spin–orbit coupling doesn't change the gap in r²SCAN on this structure, and so is taken not to change HSE06's.", "The remaining notes are on the crystal's structure and ground state.", "Its volume ends 8% smaller than in the measured structure from which it began. The calculation leaves out thermal and zero-point expansion."]}, "run_times": {"this_property": ["HSE06 single point with band energies (50 atoms, 18 k-points, bands at 6 k-points): 26 s on 16 vCPUs (AMD EPYC).", "r²SCAN single point, 2 runs (50 atoms): 6 s (24 k-points) and 15 s (90 k-points) on 16 vCPUs (AMD EPYC).", "r²SCAN single point with band energies, 2 runs (50 atoms, 24 k-points): 7 s (bands at 5 k-points) and 20 s (bands at 70 k-points) on 16 vCPUs (AMD EPYC).", "r²SCAN+SOC single point with band energies (50 atoms, 24 k-points, with a search for the band edges over many further k-points): 87 s on 16 vCPUs (AMD EPYC).", "Together these used 43 vCPU-minutes.", "Of these, the runs added for a study of the band edges with spin–orbit coupling (methods run: r²SCAN, r²SCAN+SOC) used 36 vCPU-minutes.", "A calculation may also rest on runs that weren't added for it."]}}